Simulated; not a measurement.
{"material": "amorphous SiO₂/largely crystalline HfO₂ with an oxide layer of 75% Ta and 25% Nb", "family": "dipole layers between amorphous silica and largely crystalline hafnia", "design": {"dopant": "Ta", "codopant": "Nb", "share": 25}, "added_cations_1e14_per_cm2": {"Nb": 1.81, "Ta": 5.44}, "method": "Learned potentials made this structure. NEP89 quenched the two films, and PET-MAD relaxed them, and then, with every mass set to 25 u, melted the middle of the stack at 5000 K, held it at 3200 K for 4.5 ps, cooled it to 1400 K in 9 ps and then to 100 K, and relaxed it. r²SCAN at 500 eV (PAW, Γ point, dipole correction) then relaxed it for up to 12 steps, towards 0.12 eV/Å. Atoms tagged 0 stayed where the potentials put them, and those tagged 2 moved as one body. The undoped stacks' and crystalline oxides' values were calculated beforehand in the DFT code, with the same PAW files. A threshold shift is the vacuum step of a blank, which is the same stack with a layer of HfO₂, less this stack's.", "check_against_measurements": "This method missed its check: for six elements, differences between mean shifts were 0.32 V off, where 0.25 was allowed and predicting no change gives 0.44. That supports a large change's direction, and not its size. The other quantities are unchecked. No measured shift was compared for Nb.", "limits": "There is no silicon channel, gate metal or fixed charge, and the layer was put at the interface by hand. The potentials have no explicit long-range electrostatics. PET-MAD's energies favour large dipoles more than r²SCAN's do, so it probably exaggerates differences between layers. The slab's free faces can set its gap. The melt's height is fixed by an assumed volume for each oxide, which the added thickness mostly repeats.", "note": "This is one small glass. Its step scatters from glass to glass by 0.6 to 1.2 V, depending on the layer, so only the mean of many is a prediction. A state's shares are as the DFT code divides it among the atoms, and another division would give other shares.", "zero_of_the_shifts": "The blank only adds HfO₂ to HfO₂, which should shift nothing, yet its vacuum step lies 0.26 ± 0.05 V from that of the stack with no layer, for an unknown cause. So the zero of these shifts is unsure by about that much, and those from the blank were mostly more negative than the measured ones. This layer's mean shift is negative from the blank and positive from the stack with no layer, so the calculation doesn't show which way it moves a threshold.", "threshold_shift_of_all_cells_V": {"mean": -0.196, "standard_error": 0.076, "cells": 127, "mean_from_the_stack_with_no_layer": 0.067}, "r2SCAN": {"vacuum_step_hafnia_less_silica_eV": -1.453, "slab_gap_eV": 3.76, "highest_filled_state_shares": {"Si": 0.0, "O": 0.95, "Hf": 0.04, "Nb": 0.0, "Ta": 0.0}, "lowest_empty_state_shares": {"Si": 0.0, "O": 0.33, "Hf": 0.05, "Nb": 0.36, "Ta": 0.26}, "threshold_shift_V": -0.173, "largest_force_left_eV_per_angstrom": 0.073, "dopants": {"Nb": {"effective_coordination_number": 4.83, "oxygen_bond_angstrom": 1.939, "share_of_its_oxygens_on_Si": 0.0, "share_of_its_oxygens_on_Hf": 0.9}, "Ta": {"effective_coordination_number": 5.05, "oxygen_bond_angstrom": 1.933, "share_of_its_oxygens_on_Si": 0.22, "share_of_its_oxygens_on_Hf": 0.56}}, "Si_O_Si_bridges": 44, "oxygens_on_one_Si": 8, "O_O_bonds": 0}, "structure_from_the_learned_potentials": {"cell_angstrom": [10.5, 10.5, 30.0], "elements": "Si Si O O Si O O Si O Si Si Si O O O O Si Si O O O O Si O O O O O Si O Si O O O O O Si O Si O Si O O O O O O O O O Si O Si Si Si Si O Si O O O O O Si Si O O O O O O Si O O O O O O Hf O O O O O Hf O O Hf O Hf O O Hf O O O Hf Hf O Hf Hf O O Hf O O O O Hf Hf O Hf Hf Hf O O O O Hf O O O O O O O Hf O Hf Hf O O Hf O O O O Hf Hf Hf O Hf O O O O O O Nb Ta Nb Ta O Ta O Ta O Ta O O O O O O O O O O O O Ta O", "tags": "1001111011100101110100101010010110101001110001111110100011100001001110101122122121122222211111211212222112122221212111122211111121222121212111221111111111111111111111111111", "positions_angstrom": [[7.368, 4.939, 12.28], [10.06, 7.42, 6.456], [2.42, 7.739, 7.594], [3.687, 8.168, 9.917], [9.877, 1.681, 13.308], [0.763, 3.383, 9.78], [5.984, 5.793, 9.862], [6.4, 3.985, 7.002], [6.335, 0.134, 11.224], [2.85, 1.236, 12.116], [7.664, 3.084, 14.627], [7.18, 6.887, 6.15], [9.618, 8.591, 7.508], [4.428, 1.15, 12.382], [2.889, 2.609, 8.518], [0.298, 9.762, 10.051], [1.039, 3.466, 11.399], [7.488, 5.206, 9.554], [6.654, 5.325, 6.06], [1.355, 4.93, 12.018], [2.307, 5.9, 5.799], [6.117, 7.909, 5.419], [4.942, 5.261, 11.002], [0.992, 3.598, 6.992], [4.069, 4.183, 10.189], [8.722, 7.001, 5.59], [8.721, 8.826, 11.363], [6.251, 1.048, 8.566], [8.091, 9.01, 7.872], [5.77, 4.637, 12.237], [3.432, 8.661, 8.444], [2.366, 0.489, 10.768], [2.233, 0.642, 13.481], [0.709, 1.144, 8.44], [7.911, 4.292, 10.861], [4.889, 4.062, 7.572], [8.761, 7.225, 11.128], [2.571, 5.163, 8.273], [4.986, 8.916, 6.044], [2.131, 8.07, 12.034], [1.546, 0.114, 9.42], [8.603, 0.814, 10.279], [0.806, 8.001, 5.552], [0.138, 6.085, 7.217], [6.625, 2.439, 6.421], [6.101, 2.886, 15.059], [5.978, 10.18, 14.008], [9.792, 7.796, 16.67], [10.306, 2.855, 12.262], [8.447, 6.524, 9.67], [3.646, 7.946, 11.493], [2.778, 10.134, 8.437], [9.555, 10.182, 11.037], [1.266, 2.675, 8.327], [3.678, 4.028, 8.638], [6.469, 0.862, 6.941], [4.042, 6.399, 11.69], [5.392, 10.358, 12.506], [7.889, 4.38, 13.677], [7.447, 4.266, 8.201], [7.717, 10.283, 6.885], [4.834, 8.659, 7.65], [3.55, 8.438, 5.357], [7.095, 0.33, 9.832], [1.484, 5.181, 7.047], [7.299, 7.582, 7.635], [2.4, 2.745, 11.876], [7.457, 9.354, 9.281], [8.313, 1.858, 13.748], [5.354, 0.035, 6.016], [4.602, 8.961, 12.255], [2.321, 7.546, 5.979], [2.466, 0.852, 20.969], [5.889, 0.896, 16.966], [3.598, 4.342, 24.592], [6.043, 7.837, 24.639], [7.684, 0.757, 20.913], [6.363, 6.085, 22.827], [7.48, 0.837, 23.107], [7.807, 9.565, 18.964], [3.642, 6.082, 22.631], [4.694, 2.403, 18.565], [2.39, 7.79, 20.992], [8.897, 9.584, 22.63], [7.48, 4.336, 23.113], [8.851, 7.837, 24.588], [3.597, 0.838, 24.582], [2.231, 7.834, 23.109], [6.038, 0.832, 24.632], [10.043, 2.242, 16.652], [10.334, 9.516, 18.718], [7.326, 2.653, 19.241], [9.122, 9.592, 20.585], [6.375, 4.101, 17.452], [8.844, 0.839, 24.584], [10.257, 4.139, 20.381], [1.299, 7.94, 19.16], [10.145, 6.084, 24.216], [10.271, 7.896, 20.681], [2.232, 4.336, 23.113], [4.896, 9.582, 24.211], [6.362, 2.587, 22.825], [1.117, 9.585, 22.829], [5.527, 9.713, 15.875], [4.713, 7.716, 16.304], [6.042, 4.332, 24.643], [3.568, 10.048, 15.833], [8.89, 2.59, 22.631], [4.894, 6.083, 24.219], [2.228, 0.837, 23.111], [3.641, 2.593, 22.632], [9.286, 6.051, 20.533], [7.483, 7.834, 23.113], [3.678, 2.616, 20.47], [1.112, 6.084, 22.822], [10.267, 0.768, 20.797], [2.351, 9.738, 19.061], [7.744, 7.884, 20.968], [8.948, 2.463, 20.488], [8.849, 4.342, 24.589], [3.644, 9.582, 22.626], [1.111, 2.585, 22.822], [5.275, 9.506, 18.969], [5.338, 6.173, 18.736], [2.542, 4.391, 21.032], [7.803, 6.12, 19.102], [1.104, 0.814, 19.24], [2.117, 6.706, 14.42], [10.144, 9.584, 24.218], [3.796, 6.078, 20.453], [0.793, 7.832, 24.639], [0.787, 0.837, 24.64], [4.893, 2.585, 24.218], [2.826, 5.157, 18.727], [0.792, 4.333, 24.639], [7.819, 4.383, 20.949], [3.6, 7.836, 24.581], [3.813, 9.524, 20.474], [10.142, 2.585, 24.216], [6.415, 7.865, 19.413], [4.91, 0.893, 20.618], [6.171, 0.912, 19.071], [6.367, 9.583, 22.819], [8.89, 6.087, 22.63], [0.593, 3.956, 17.243], [5.092, 4.326, 20.449], [0.26, 1.761, 14.713], [1.073, 9.479, 15.252], [1.158, 4.327, 18.928], [4.956, 2.962, 16.592], [3.76, 6.486, 17.216], [1.099, 6.639, 12.716], [8.551, 3.278, 15.948], [2.189, 0.687, 15.391], [2.066, 2.596, 19.2], [8.816, 9.293, 17.257], [3.409, 2.18, 15.792], [0.83, 7.702, 15.458], [3.364, 7.488, 18.915], [7.735, 6.528, 12.194], [7.132, 8.707, 16.69], [5.064, 7.766, 20.869], [10.29, 6.848, 11.373], [4.109, 4.744, 16.483], [9.888, 2.021, 18.689], [9.005, 0.405, 16.476], [1.244, 1.029, 17.073], [1.878, 7.17, 17.056], [10.229, 7.18, 13.969], [0.313, 6.132, 19.076], [6.596, 4.534, 19.227], [10.034, 0.296, 12.465]]}, "structure_after_r2SCAN": {"cell_angstrom": [10.5, 10.5, 30.0], "elements": "Si Si O O Si O O Si O Si Si Si O O O O Si Si O O O O Si O O O O O Si O Si O O O O O Si O Si O Si O O O O O O O O O Si O Si Si Si Si O Si O O O O O Si Si O O O O O O Si O O O O O O Hf O O O O O Hf O O Hf O Hf O O Hf O O O Hf Hf O Hf Hf O O Hf O O O O Hf Hf O Hf Hf Hf O O O O Hf O O O O O O O Hf O Hf Hf O O Hf O O O O Hf Hf Hf O Hf O O O O O O Nb Ta Nb Ta O Ta O Ta O Ta O O O O O O O O O O O O Ta O", "tags": "1001111011100101110100101010010110101001110001111110100011100001001110101122122121122222211111211212222112122221212111122211111121222121212111221111111111111111111111111111", "positions_angstrom": [[7.395, 4.924, 12.263], [10.06, 7.42, 6.456], [2.42, 7.739, 7.594], [3.71, 8.129, 9.892], [9.874, 1.654, 13.215], [0.758, 3.378, 9.76], [5.991, 5.804, 9.866], [6.4, 3.985, 7.002], [6.401, 0.178, 11.223], [2.857, 1.211, 12.074], [7.636, 2.996, 14.531], [7.18, 6.887, 6.15], [9.618, 8.591, 7.508], [4.441, 1.163, 12.31], [2.889, 2.609, 8.518], [0.31, 9.709, 9.995], [1.041, 3.447, 11.369], [7.486, 5.201, 9.546], [6.654, 5.325, 6.06], [1.399, 4.92, 11.92], [2.307, 5.9, 5.799], [6.117, 7.909, 5.419], [4.947, 5.272, 11.002], [0.992, 3.598, 6.992], [4.073, 4.193, 10.189], [8.722, 7.001, 5.59], [8.738, 8.803, 11.327], [6.251, 1.048, 8.566], [8.091, 9.01, 7.872], [5.788, 4.676, 12.24], [3.432, 8.661, 8.444], [2.353, 0.488, 10.73], [2.269, 0.533, 13.405], [0.709, 1.144, 8.44], [7.904, 4.27, 10.838], [4.889, 4.062, 7.572], [8.817, 7.204, 11.084], [2.571, 5.163, 8.273], [4.986, 8.916, 6.044], [2.16, 8.123, 12.008], [1.537, 0.1, 9.395], [8.645, 0.791, 10.21], [0.806, 8.001, 5.552], [0.138, 6.085, 7.217], [6.625, 2.439, 6.421], [6.064, 2.78, 14.903], [5.976, 10.181, 13.965], [9.725, 7.658, 16.528], [10.285, 2.87, 12.215], [8.462, 6.502, 9.642], [3.668, 7.962, 11.47], [2.778, 10.134, 8.437], [9.575, 10.147, 10.973], [1.266, 2.675, 8.327], [3.678, 4.028, 8.638], [6.469, 0.862, 6.941], [4.042, 6.41, 11.698], [5.415, 10.384, 12.46], [7.907, 4.326, 13.643], [7.447, 4.266, 8.201], [7.717, 10.283, 6.885], [4.834, 8.659, 7.65], [3.55, 8.438, 5.357], [7.119, 0.335, 9.809], [1.484, 5.181, 7.047], [7.299, 7.582, 7.635], [2.379, 2.715, 11.885], [7.434, 9.343, 9.274], [8.303, 1.794, 13.634], [5.354, 0.035, 6.016], [4.65, 8.98, 12.186], [2.321, 7.546, 5.979], [2.399, 0.713, 20.801], [5.856, 0.799, 16.839], [3.522, 4.195, 24.418], [5.968, 7.689, 24.465], [7.611, 0.615, 20.733], [6.288, 5.937, 22.653], [7.404, 0.689, 22.933], [7.758, 9.435, 18.8], [3.567, 5.934, 22.457], [4.662, 2.293, 18.429], [2.334, 7.636, 20.819], [8.821, 9.437, 22.456], [7.405, 4.188, 22.939], [8.775, 7.69, 24.414], [3.521, 0.69, 24.408], [2.156, 7.686, 22.935], [5.963, 0.685, 24.458], [10.014, 2.136, 16.525], [10.28, 9.387, 18.56], [7.273, 2.523, 19.091], [9.065, 9.45, 20.421], [6.345, 3.968, 17.295], [8.769, 0.691, 24.41], [10.193, 4.01, 20.239], [1.246, 7.802, 18.989], [10.069, 5.937, 24.042], [10.215, 7.763, 20.518], [2.156, 4.188, 22.939], [4.821, 9.435, 24.037], [6.286, 2.439, 22.651], [1.041, 9.438, 22.655], [5.489, 9.611, 15.782], [4.67, 7.592, 16.173], [5.967, 4.184, 24.469], [3.526, 9.925, 15.793], [8.815, 2.442, 22.457], [4.818, 5.936, 24.045], [2.153, 0.689, 22.937], [3.566, 2.445, 22.458], [9.225, 5.923, 20.369], [7.408, 7.687, 22.938], [3.62, 2.476, 20.303], [1.037, 5.937, 22.648], [10.196, 0.631, 20.651], [2.294, 9.598, 18.91], [7.682, 7.737, 20.785], [8.893, 2.33, 20.328], [8.773, 4.195, 24.415], [3.569, 9.435, 22.452], [1.036, 2.438, 22.648], [5.228, 9.376, 18.799], [5.284, 6.029, 18.569], [2.462, 4.248, 20.85], [7.754, 5.967, 18.927], [1.05, 0.677, 19.103], [2.12, 6.639, 14.337], [10.068, 9.437, 24.044], [3.729, 5.946, 20.287], [0.718, 7.685, 24.465], [0.712, 0.689, 24.466], [4.818, 2.438, 24.044], [2.777, 5.034, 18.572], [0.716, 4.185, 24.465], [7.751, 4.25, 20.781], [3.525, 7.688, 24.407], [3.764, 9.376, 20.297], [10.067, 2.438, 24.042], [6.356, 7.724, 19.228], [4.844, 0.751, 20.462], [6.129, 0.782, 18.943], [6.292, 9.436, 22.645], [8.815, 5.939, 22.456], [0.576, 3.835, 17.097], [5.027, 4.199, 20.298], [0.269, 1.702, 14.605], [1.015, 9.382, 15.144], [1.111, 4.195, 18.796], [4.933, 2.848, 16.453], [3.713, 6.356, 17.056], [1.156, 6.628, 12.602], [8.495, 3.147, 15.872], [2.17, 0.569, 15.306], [2.021, 2.453, 19.039], [8.775, 9.183, 17.102], [3.371, 2.064, 15.678], [0.78, 7.605, 15.35], [3.326, 7.366, 18.752], [7.83, 6.495, 12.179], [7.081, 8.589, 16.552], [5.014, 7.628, 20.689], [10.373, 6.873, 11.236], [4.077, 4.621, 16.334], [9.846, 1.913, 18.552], [8.978, 0.294, 16.325], [1.199, 0.903, 16.964], [1.805, 7.053, 16.942], [10.237, 7.073, 13.826], [0.258, 5.991, 18.934], [6.533, 4.4, 19.078], [10.078, 0.28, 12.378]]}, "run_times": ["melt and quench of 2 cells with the learned potential PET-MAD, 64 runs (172 atoms): 3,466 to 6,627 s each on 4 vCPUs (AMD EPYC, Intel Xeon).", "r²SCAN relaxation, 128 runs (172 atoms): 137 to 808 s each on 16 vCPUs (AMD EPYC, Intel Xeon).", "HSE06 single point, 4 runs (172 atoms): 474 to 618 s each on 16 vCPUs (AMD EPYC)."]}